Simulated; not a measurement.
{"formula": "Nb4AlGeC2", "space_group": "P-6m2", "property": "optical response and colour of a metal", "method": {"name": "r²SCAN", "program": "dft", "known_error": "In our tests on 21 metals, its reflectance near 633 nm missed the measured one by 4 percentage points in the median, but by 19 to 28 in copper, TiN and AuAl₂, and in an earlier test by 38 in VN."}, "notes": ["The spectrum is that of independent particles, without local fields or spin–orbit coupling. The free electrons' damping isn't calculated, but taken as 0.1 eV. The transitions between bands are smeared by 0.1 eV, and their lifetimes, which would smooth peaks and dips, are left out.", "A reflectance is a flat surface's at normal incidence, and the colour is that of its mirror reflection in daylight. They and ε are means over polarisations. The film is free-standing and has that mean ε, and the sunlight is AM1.5G. The sphere is far smaller than the wavelength, and a value for a range is a mean over photon energy. The dip is the lowest clear local minimum from 390 to 750 nm, and its place is only rough.", "The lowest plasmon is taken as the first energy at which ε₁ rises through zero with an ε₂ under 2, or under 5 if that zero is sharp. The strongest peak of energy loss can lie far higher. Over 8 eV ε₁ often grazes zero, so the plasmon can be many eV wide, and another zero could have counted. Its energy hasn't been tested against measurement."], "structure": {"cell": {"a": 3.179, "c": 13.22}, "sites": [["Nb", "2g", 0, 0, 0.3489], ["Nb", "2h", "1/3", "2/3", 0.1663], ["Al", "1a", 0, 0, 0], ["Ge", "1d", "1/3", "2/3", 0.5], ["C", "2i", "2/3", "1/3", 0.2568]], "relaxed_in": "r²SCAN", "starting_structure": "a calculated one from the Open Quantum Materials Database"}, "values": {"unscreened_plasma_energy_of_free_electrons_eV": 4.1, "least_unscreened_plasma_energy_over_polarisations_eV": 1.85, "polarisation_of_plasmon_and_onset": "across c", "lowest_plasmon_eV": 20.94, "interband_onset_eV": null, "reflectance_percent": {"450 nm": 49, "550 nm": 44, "633 nm": 50, "650 nm": 51}, "permittivity_at_633_nm": {"ε1": 3.4, "ε2": 17}, "dip_in_reflectance": {"wavelength_nm": 560, "reflectance_percent": 44}, "interband_ε2": {"0.5 eV": 40, "0.75 eV": 52, "1 eV": 34, "1.25 eV": 24, "1.5 eV": 29, "2 eV": 17, "3 eV": 18, "5 eV": 12}, "colour_CIELAB": {"L*": 73, "a*": 4, "b*": -3, "C*": 5}, "sunlight_absorbed_by_an_opaque_piece_percent": 45, "daylight_through_a_10_nm_film_percent": 26, "width_of_hyperbolic_range_eV": 0.0, "absorption_of_a_small_sphere_in_water_um2_per_um3": {"400 to 700 nm": 12, "700 to 1350 nm": 5.3}, "mean_interband_ε2_from_800_to_2500_nm": 36}, "ground_state": {"method": "r²SCAN", "program": "dft", "energy_above_hull_meV_per_atom": 46, "magnetic_order": "none"}, "notes_on_the_results": {"notes": ["The free electrons' plasma energy is 4.10 eV (4.9 across c and 1.8 along c). The plasmon is given for light polarised across c, where the crystal conducts best. That polarisation's ε₁ first rises through zero at 1.14 eV, but with an ε₂ of 20 that is too damped to count as a plasmon. The lowest zero that is sharp, or has little loss, is the plasmon at 20.94 eV.", "Up to 8 eV, the mean ε₂ of the transitions between bands has a local peak of 53 at 0.8 eV. For light polarised across c, the ε₂ of the transitions between bands is already over 1 at 0.3 eV, the lowest energy that is looked at, so no onset is given. A clear window, in which it stays under 1 just above the plasmon, is looked for only where the plasmon lies under 5 eV.", "At 633 nm, by axis, ε is −0.86 + 15i across c and 12 + 23i along c.", "Between 0.5 and 5 eV, a small sphere of it in water absorbs with its most prominent peak at 2.12 eV, where its cross-section for each volume is 13 μm² per μm³ and ε is 1.8 + 12i for the polarisation that absorbs most. By 5 eV that cross-section has risen further, to 38. The sphere's plasmon needs ε₁ near −3.5 and a small ε₂.", "From 5.62 eV to 6.40 eV, ε₁ is negative for one polarisation and positive for another, and that is the widest of several such stretches. But to count as hyperbolic it has to be larger in size than ε₂ in both, and no such range is 0.05 eV wide. Within that stretch it comes nearest at 6.12 eV, where ε is −2.5 + 9.8i across c and 3.8 + 12i along c."]}, "run_times": {"this_property": ["r²SCAN single point with independent-particle optics (8 atoms, 784 k-points, 96 bands, k·p interpolation between the k-points): 68 s on 4 vCPUs (AMD EPYC)."]}}